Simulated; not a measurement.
{"material": "amorphous Si₅₃B₄₇ at 2.292 g/cm³", "family": "covalent amorphous films", "design": {"base": "B", "second": "Si", "second_percent": 53, "third": null, "third_percent": 0, "fourth": null, "fourth_percent": 0, "packing": 97}, "nominal_atomic_percent": {"B": 47.0, "Si": 53.0}, "method": "One cell of this glass, which learned potentials quenched from the melt and DFT then relaxed. One cell's values scatter about the glass's. Springs hindered gas molecules from forming while it was hot, and where there is Si they also hinder any O from bonding to C or H. The density is an input. So fast a quench leaves far more dangling bonds than a real film has, and the composition may really crystallise or unmix. VASP then calculated the cells in r²SCAN+rVV10 at one k-point, without spin. A cell counts as relaxed if no force is over 0.15 eV/Å. A learned potential proposes how the ions follow a strain or a field, and directions in which it slides are pinned. That can leave one cell's modulus a fifth too high. The moduli are Voigt's averages, an upper bound. Neighbours are counted within 0.4 Å of the sum of their covalent radii but not across four-membered rings, and their means are over the atoms other than hydrogen. The mean bond length averages each kind of bond's median, and leaves out bonds to hydrogen. The formation energy is from the elements' crystals and molecules, whose runs had their own cutoff and k-meshes, with no correction. The electrons' responses are plain r²SCAN's. The spectrum is of independent electrons on a finer mesh, with the empty bands raised by HSE06's shift. The index is at 633 nm, from ε∞ in a finite field, with that spectrum's dispersion. A defect's absorption can pull a cell's index below √ε∞.", "check_against_measurements": {"summary": "Against measurements on deposited films, at their measured densities, this method's mean error, and its root-mean-square error in a change, were: Young's modulus 15% high and 31% (9 cases, and 4 with no value); index 31% high and 76% (10 cases, and 7 with no value); dielectric constant κ 4% low and 23% (13 cases, and 1 with no value). Over amorphous materials of all sorts, they were 1% high and 2% for 50 bond lengths, and 1% high and 13% for 53 coordination numbers. The index did no better than predicting no change. No formation energy or thermal conductivity was compared.", "properties": {"Young's modulus": {"bar": "missed, with an error in a change of 31%, against a bar of 22% and 143% for predicting no change", "least_change_taken_as_resolved": "37%"}, "dielectric constant κ": {"bar": "missed, with an error in a change of 23%, against a bar of 15% and 40% for predicting no change", "least_change_taken_as_resolved": "27%"}, "mean bond length": {"bar": "missed, with an error in a change of 2.7% among films, against a bar of 2% and 22% for predicting no change", "least_change_taken_as_resolved": "4%"}, "mean coordination number": {"bar": "missed, with an error in a change of 13% (15% among films), against a bar of 10% and 69% for predicting no change", "least_change_taken_as_resolved": "17%"}}, "failed": {"refractive index": "an error in a change of 76%, against a bar of 3.5% and 18% for predicting no change"}}, "atoms_in_the_cell": {"B": 48, "Si": 54}, "density_g_per_cm3": 2.292, "youngs_modulus_gpa": 145.02, "mean_coordination": 4.627, "mean_bond_length_angstrom": 2.069, "formation_energy_ev_per_atom": 0.341, "pressure_gpa": -4.757, "bulk_modulus_gpa": 85.155, "shear_modulus_gpa": 59.622, "hse06_gap_between_levels_at_gamma_ev": 0.333, "failures": ["It gave no response to a field. Its ε∞ was very uneven or far too large, as a level in the gap can make it, and is left out."], "structure_from_the_learned_potential": {"cubic_cell_side_angstrom": 11.382, "positions_angstrom": {"B": [[6.147, 10.538, 3.769], [6.493, 8.137, 9.05], [7.72, 8.794, 10.099], [2.874, 9.57, 3.691], [7.12, 1.83, 2.271], [8.059, 0.338, 1.534], [5.424, 5.89, 4.427], [7.472, 2.238, 10.792], [7.956, 1.925, 3.793], [0.5, 8.117, 4.662], [1.7, 9.396, 7.821], [9.822, 2.295, 3.404], [11.141, 9.421, 3.729], [7.633, 8.07, 4.45], [7.37, 0.286, 3.209], [11.142, 7.736, 3.12], [6.306, 8.358, 10.879], [6.542, 5.762, 2.969], [3.1, 7.702, 9.605], [3.342, 8.649, 8.15], [7.114, 6.842, 8.035], [7.006, 5.177, 4.497], [8.265, 1.913, 0.865], [5.494, 1.823, 1.481], [2.401, 9.351, 9.454], [7.784, 4.674, 5.957], [1.597, 4.78, 10.76], [1.445, 8.176, 10.366], [8.81, 10.78, 2.703], [0.248, 8.256, 7.833], [5.981, 1.482, 11.182], [9.144, 0.674, 3.839], [7.96, 6.505, 3.777], [2.3, 8.243, 4.871], [7.718, 7.749, 0.466], [7.599, 0.566, 11.248], [0.064, 7.522, 9.419], [5.054, 7.434, 3.81], [9.867, 10.548, 4.097], [0.596, 9.273, 9.262], [1.355, 9.697, 4.649], [6.719, 2.884, 0.864], [8.403, 6.197, 0.191], [8.268, 7.936, 8.691], [3.417, 7.824, 3.641], [5.02, 5.381, 11.331], [6.119, 8.808, 3.736], [11.139, 9.054, 1.975]], "Si": [[9.793, 5.057, 1.079], [1.628, 3.063, 7.75], [11.191, 0.931, 4.184], [4.605, 4.24, 7.72], [4.868, 9.484, 0.41], [0.457, 3.473, 9.752], [5.663, 0.146, 7.764], [7.236, 2.73, 5.477], [4.208, 11.107, 3.918], [1.642, 6.824, 3.405], [7.771, 1.374, 7.419], [8.709, 10.43, 10.619], [8.955, 9.251, 5.3], [0.67, 5.613, 0.914], [1.164, 10.553, 2.644], [10.006, 2.647, 1.374], [2.638, 5.097, 6.678], [5.324, 9.181, 7.754], [9.523, 6.641, 9.771], [6.062, 11.332, 1.286], [9.895, 0.208, 7.7], [9.269, 9.408, 1.32], [10.815, 10.991, 9.798], [7.948, 3.096, 9.036], [3.171, 3.702, 2.533], [9.56, 9.139, 7.544], [4.891, 7.033, 10.303], [9.882, 4.447, 8.749], [7.059, 7.719, 2.411], [3.275, 10.739, 10.61], [3.559, 2.937, 9.332], [3.39, 4.27, 0.113], [1.77, 10.802, 6.374], [3.967, 0.546, 6.108], [9.799, 5.05, 6.356], [10.714, 7.422, 6.181], [1.124, 4.588, 3.09], [1.672, 6.299, 9.539], [3.721, 1.477, 2.345], [6.676, 4.958, 0.99], [0.352, 1.251, 6.529], [3.951, 4.536, 4.663], [4.841, 2.739, 5.876], [6.86, 4.873, 7.827], [3.197, 8.572, 1.849], [0.165, 1.533, 11.166], [9.808, 6.149, 3.172], [10.496, 4.073, 4.238], [4.692, 0.983, 9.733], [6.814, 6.67, 5.838], [6.553, 9.475, 5.588], [2.326, 7.582, 6.8], [2.079, 0.562, 0.871], [1.118, 7.958, 0.962]]}}, "structure_relaxed_by_dft": {"cubic_cell_side_angstrom": 11.382, "positions_angstrom": {"B": [[6.144, 10.573, 3.993], [6.494, 8.244, 9.15], [7.758, 8.755, 10.264], [2.861, 9.537, 3.8], [7.112, 1.802, 2.329], [8.036, 0.39, 1.584], [5.392, 5.947, 4.482], [7.444, 2.29, 10.847], [7.991, 1.904, 3.828], [0.381, 8.007, 4.608], [1.778, 9.434, 7.789], [9.764, 2.313, 3.299], [11.144, 9.312, 3.6], [7.661, 7.959, 4.424], [7.318, 0.301, 3.28], [11.123, 7.636, 3.005], [6.253, 8.381, 10.965], [6.411, 5.857, 3.02], [3.228, 7.697, 9.386], [3.452, 8.849, 8.066], [6.721, 6.773, 8.293], [7.116, 5.557, 4.615], [8.272, 1.931, 0.895], [5.469, 1.856, 1.566], [2.495, 9.389, 9.429], [7.751, 4.739, 5.998], [1.927, 4.592, 10.327], [1.607, 8.115, 10.28], [8.876, 10.702, 2.54], [0.514, 8.059, 7.797], [5.923, 1.628, 11.259], [9.163, 0.636, 3.684], [7.978, 6.54, 3.536], [2.235, 8.169, 4.898], [7.817, 7.829, 0.545], [7.618, 0.608, 11.277], [0.155, 7.538, 9.442], [5.045, 7.487, 3.806], [9.879, 10.487, 3.936], [0.673, 9.228, 9.207], [1.268, 9.603, 4.604], [6.678, 2.915, 0.959], [8.291, 6.157, 0.556], [8.183, 7.748, 8.834], [3.397, 7.801, 3.697], [5.067, 5.354, 11.197], [6.087, 8.851, 3.815], [11.239, 8.919, 1.822]], "Si": [[9.956, 5.014, 0.623], [1.703, 2.603, 7.278], [11.178, 0.875, 4.034], [4.557, 4.149, 7.739], [4.903, 9.566, 0.495], [0.754, 3.175, 9.453], [5.431, 0.469, 7.971], [7.357, 2.71, 5.567], [4.153, 11.124, 4.136], [1.627, 6.729, 3.446], [7.653, 1.39, 7.529], [8.687, 10.481, 10.546], [9.028, 9.168, 5.164], [0.942, 5.476, 0.676], [1.161, 10.464, 2.575], [10.07, 2.638, 1.212], [2.563, 4.884, 6.654], [5.391, 9.492, 7.881], [9.732, 6.53, 9.671], [6.072, 11.382, 1.321], [9.676, 0.075, 7.758], [9.339, 9.294, 1.171], [10.845, 10.901, 9.761], [8.012, 3.116, 9.097], [3.169, 3.634, 2.796], [9.023, 9.132, 7.477], [5.054, 6.956, 10.015], [10.08, 4.306, 8.642], [6.966, 7.821, 2.388], [3.31, 10.814, 10.639], [3.829, 3.716, 9.97], [3.407, 4.783, 0.668], [1.516, 10.748, 6.3], [3.592, 0.868, 6.403], [9.782, 5.076, 6.29], [10.672, 7.445, 6.259], [1.067, 4.531, 2.963], [1.751, 6.317, 9.168], [3.7, 1.427, 2.425], [6.578, 4.937, 1.119], [11.38, 1.148, 6.364], [4.052, 4.507, 4.782], [5.0, 2.694, 5.916], [6.807, 4.824, 7.899], [3.223, 8.666, 1.903], [0.226, 1.475, 11.078], [9.767, 6.106, 2.828], [10.408, 4.108, 4.082], [4.459, 1.377, 9.926], [6.416, 6.719, 6.151], [6.668, 9.387, 5.758], [2.41, 7.558, 6.925], [2.071, 0.522, 0.911], [1.306, 7.86, 0.874]]}}, "run_times": ["melt and quenches on learned NEPs in LAMMPS, and an anneal on PET-MAD-S 1.6, 6 runs (98 to 102 atoms): 4,352 to 4,834 s each on 4 vCPUs (AMD EPYC).", "r²SCAN+rVV10 relaxation in VASP, 6 runs (98 to 102 atoms): 378 to 835 s each on 16 vCPUs (AMD EPYC).", "r²SCAN response to a field in VASP, with no result, 2 runs: 32 to 2,284 s each on 16 vCPUs (AMD EPYC, Intel Xeon).", "r²SCAN+rVV10 elastic constants in VASP, 6 runs (98 to 102 atoms): 551 to 1,012 s each on 16 vCPUs (AMD EPYC, Intel Xeon).", "HSE06 levels in VASP, 4 runs (98 to 102 atoms): 63 to 81 s each on 16 vCPUs (AMD EPYC, Intel Xeon).", "r²SCAN optical spectrum in VASP, 4 runs (98 to 102 atoms): 220 to 437 s each on 16 vCPUs (AMD EPYC, Intel Xeon).", "r²SCAN response to a field in VASP, 2 runs (98 to 102 atoms): 1,134 to 2,135 s each on 16 vCPUs (AMD EPYC, Intel Xeon).", "r²SCAN+rVV10 force constants in VASP, 2 runs (98 to 102 atoms): 586 to 591 s each on 16 vCPUs (AMD EPYC, Intel Xeon)."]}